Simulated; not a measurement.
{"formula": "Cs2Li3Br5", "space_group": "C2/m", "property": "band gap under pressure", "method": {"name": "r²SCAN+rVV10, from cells of slightly less and more volume with the shape and atoms relaxed, at 0 K", "program": "dft", "known_error": "In our tests of r²SCAN on nine mostly stiff crystals without moments, the gap's dE/d ln V was on average 1.0 eV from the measured one and its dE/dP 7 meV per GPa, though a soft crystal's error per GPa can be many times that."}, "notes": ["The remaining notes are on the crystal's structure and ground state.", "The gap of a halide in r²SCAN+rVV10 is typically 25 to 35% too narrow, by our tests."], "values": {"gap_slope_with_pressure_meV_per_GPa": 150, "gap_slope_with_log_volume_eV": -2.71, "least_direct_gap_slope_with_log_volume_eV": -2.71, "hydrostatic_bulk_modulus_GPa": 18.1}, "structure": {"cell": {"a": 15.657, "b": 4.296, "c": 9.98, "beta": 115.28}, "sites": [["Cs", "4i", 0.1875, 0, 0.7261], ["Li", "2a", 0, 0, 0], ["Li", "4i", 0.4514, 0, 0.7062], ["Br", "2d", 0, 0.5, 0.5], ["Br", "4i", 0.134, 0, 0.3028], ["Br", "4i", 0.4015, 0, 0.0607]], "relaxed_in": "r²SCAN+rVV10", "starting_structure": "a calculated one from the Materials Project"}, "ground_state": {"method": "r²SCAN+rVV10", "program": "dft", "energy_above_hull_meV_per_atom": 7, "band_gap_eV": 5.13, "magnetic_order": "none"}, "notes_on_the_results": {"notes": ["With 2% less and more volume (steps of 0.02 in ln V), and the shape and atoms relaxed, the pressure changes by +0.38 and −0.34 GPa, which is a bulk modulus of 18.1 GPa. Each 1% of volume changes a by 0.21%, b by 0.40% and c by 0.36%, and the angles too.", "The r²SCAN+rVV10 gap changes by +54 meV when squeezed and by −54 meV when stretched, so dE/d ln V is −2.71 eV and dE/dP is 149.9 meV per GPa.", "The gap stays direct, so the least direct gap has nearly the same slope."]}, "run_times": {"this_property": ["r²SCAN+rVV10 relaxation in a fixed cell, 5 runs (10 atoms, 120 k-points): from 14 s (3 steps) to 32 s (4 steps) on 4 vCPUs, summing to 2.2 min.", "r²SCAN+rVV10 relaxation in a fixed cell, 2 runs (10 atoms, 120 k-points, 2 steps): 13 to 15 s each on 16 vCPUs (Intel Xeon).", "r²SCAN+rVV10 single point with band energies, 3 runs (10 atoms, 36 k-points, bands at 36 k-points): 22 to 23 s each on 4 vCPUs (Intel Xeon), summing to 68 s.", "Together these used 21 vCPU-minutes."]}}